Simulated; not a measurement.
{"formula": "NH4SmHP3O10", "space_group": "P-1", "property": "band gap", "method": {"name": "HSE06, without phonons or spin–orbit coupling", "program": "our DFT code"}, "notes": ["Real 4f levels can lie within the gap, and absorb light below it.", "Coordinates of k are in the reciprocal axes of the conventional cell.", "The remaining notes are on the crystal's structure and ground state.", "Sm is calculated as trivalent, with its 4f electrons held in the core, so their moment and levels are left out. Its PAW file is pslibrary's, regenerated with an added f projector that was set by agreement with VASP.", "Sm's empty 4f level may really lie below the conduction band, and narrow the gap."], "values": {"band_gap_eV": 7.49, "gap_type": "indirect", "valence_top_at": "zone-boundary point k = (0, 0, 0.5)", "conduction_bottom_at": "Γ", "least_direct_gap_eV": 7.61, "least_direct_gap_at": "Γ"}, "structure": {"cell": {"a": 6.961, "b": 7.674, "c": 8.558, "alpha": 73.13, "beta": 73.71, "gamma": 82.53}, "sites": [["N", "2i", 0.1982, 0.2159, 0.0295], ["H", "2i", 0.106, 0.2478, 0.9499], ["H", "2i", 0.1486, 0.1047, 0.1274], ["H", "2i", 0.1955, 0.321, 0.0818], ["H", "2i", 0.3101, 0.6948, 0.0787], ["H", "2i", 0.3439, 0.194, 0.9609], ["Sm", "2i", 0.2283, 0.1308, 0.5072], ["P", "2i", 0.145, 0.5347, 0.6401], ["P", "2i", 0.3275, 0.806, 0.3416], ["P", "2i", 0.3278, 0.7266, 0.8139], ["O", "2i", 0.0436, 0.3486, 0.3358], ["O", "2i", 0.1331, 0.9265, 0.3698], ["O", "2i", 0.13, 0.3333, 0.6783], ["O", "2i", 0.1978, 0.8915, 0.7556], ["O", "2i", 0.2514, 0.6405, 0.0087], ["O", "2i", 0.2759, 0.5982, 0.4493], ["O", "2i", 0.2827, 0.5602, 0.7508], ["O", "2i", 0.4121, 0.7986, 0.1625], ["O", "2i", 0.4503, 0.2535, 0.2411], ["O", "2i", 0.4644, 0.8669, 0.4246]], "relaxed_in": "r²SCAN+rVV10", "starting_structure": "a measured one from the Crystallography Open Database"}, "ground_state": {"method": "r²SCAN+rVV10", "program": "our DFT code", "energy_above_hull_meV_per_atom": 0, "band_gap_eV": 6.2, "magnetic_order_without_4f_moments": "none"}, "notes_on_the_results": {"on_the_method": {"known_error": "In our tests on 19 crystals other than halides to which it gave over 6 eV, HSE06 missed the measured gap, mostly an edge of absorption, by 0.65 eV on average, and was usually too narrow."}}, "run_times": {"this_property": ["Our DFT code, HSE06 single point with band energies (40 atoms, 12 k-points, bands at 4 k-points): 3.2 min on 16 vCPUs (AMD EPYC)."]}}